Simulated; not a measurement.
{"film": "amorphous In–Zn oxide (In:Zn = 5:1)", "defect": "one added H", "method": "Plane-wave PAW DFT in VASP 6.6.1, with the potentials In_d, Ga_d_GW, Zn, O and H, at 450 eV, in a periodic amorphous cell of about 72 metal atoms, made self-consistent at the one k-point (¼, ¼, ¼). Each run begins with a rough one in PBEsol, which in a charged cell gives a BRMIX warning, as it starts from neutral atoms. Every run is a single point at a structure that r²SCAN relaxed in our DFT code, in a cell that a learned potential had quenched. A defect's structure is a minimum from a search about one site. It needn't be the lowest there, nor its charge the stable one. The cell has one defect for about 100 O, and a uniform background cancels any charge. Its O are matched to the perfect film's by the least movement, which also names any vacant site, and a distance from the defect is from the nearest of that site and its H. r²SCAN and LAK are meta-GGAs, and HSE06 is a screened hybrid. A quadrupole coupling, as NMR sees it, is C_Q = eQV_zz/h, where V_zz is the largest principal value in size of the electric field gradient at the nucleus, with the atoms at rest and no spin. η is that tensor's asymmetry, from 0 to 1, and near 1 the sign of C_Q means little. Q is 2.85783 for ²H, −25.58 for ¹⁷O, 772 for ¹¹⁵In, 107 for ⁷¹Ga and 122 for ⁶⁷Zn, in mb (Pyykkö, Mol. Phys. 116, 1328, 2018), the last good to 8%. The cores are frozen, so their polarisation is left out. The atoms described are any H, any hydroxyl's O, the nearest metal to any H on metal and, where electrons are trapped, the nearby metal or pair of metals whose spheres gain most s electrons in r²SCAN. Beside an H, those must also match the metals that hold the electrons in our DFT code. If that leaves no O or no metal, the most changed one is added, which is that within 4 Å whose 1s level the defect moves most, up or down. In, Ga and Zn count as bonded to O within 2.65, 2.35 and 2.5 Å, and to H within 2.45, 2.2 and 2.25, and H to O within 1.3.", "film's_making": "The film is modelled by 7 cubic, periodic and stoichiometric cells of 174 atoms, with no surface and no hydrogen of their own. A learned potential cooled each from a melt, at 30 K/ps from 1,900 to 700 K, at no pressure. Most compositions were cooled more slowly, but those like this one then tend to crystallise. 1 more of this film's cells was dropped for beginning to crystallise. r²SCAN relaxed the cells to zero pressure, though a cube keeps a shear stress of about 1 GPa, and aged them: it put a vacancy (neutral, and +2) or a proton at each O, or a hydride beside each metal atom, relaxed, undid that and relaxed again, and kept any form that was over 0.04 eV lower with no O–O or metal–metal bond. A wider search can still find lower ones. A sputtered or ALD film isn't made so, and its structure may differ.", "known_errors": "Against PySCF's r²SCAN with all electrons in 11 small molecules, the gradients at In, Ga and Zn were on average 10 to 12% too small with the usual potentials, and 2 to 4% with semicore ones, which free the next s and p shells. With either they were about 4% too small at O, and 3% too large at H. In four cells of amorphous InGaZnO₄, semicore potentials raised In's by 10%, Ga's by 9% and Zn's by 4%. No value here is corrected for that. In five defects' cells with the usual potentials, a cutoff of 600 eV or four k-points moved an element's in r²SCAN by under 1% on average. No larger cell was tried, and no second code has repeated a film.", "lab_check": "Against seven measured couplings of Zn, Ga and O in crystalline oxides and hydroxides, r²SCAN's median miss was 20%, which misses our bar of 15%, LAK's 20% and HSE06's 18%. r²SCAN's were 20 to 26% too small at three Ga, 43% at the one Zn, and up to 17% too large at three O. With semicore potentials, which we tried afterwards, its median miss was 18%. We found none at In or H, or in a film.", "series": "Quadrupole couplings: added H atoms in amorphous In–Zn oxide (In:Zn = 5:1)", "cell": {"name": "cell 6, site 101", "atoms_with_no_defect": "In60 Zn12 O102", "side_Å": 13.24, "film's_density_g/cm³": 6.63}, "charge": "−1", "hydrogen_is": "H on metal", "atoms_within_4_Å_of_the_defect_or_described_below,_by_their_numbers_in_this_cell,_xyz_in_Å": "H 174: 0.00 0.00 0.00; In 48: 0.54 1.56 -0.86; In 9: -1.89 0.13 0.38; In 17: 0.89 -1.86 -1.08; O 101: 2.24 -0.02 -0.78; O 106: -1.35 -1.78 -0.90; O 120: 1.13 0.31 2.29; O 138: -1.31 2.21 0.48; O 77: -1.81 0.74 -1.91; O 147: -1.69 -0.95 2.23; In 19: 2.64 -0.65 1.29; O 99: 1.69 -2.48 0.72; O 94: 1.08 1.48 -2.88; O 137: 1.43 3.18 -0.01; Zn 60: -2.26 -1.06 -2.54; O 113: 1.11 -1.56 -3.14; In 41: -0.13 -0.77 3.63", "about_this_form": ["This form came from a search for H on metal, which usually isn't the lowest at this charge: in r²SCAN a hydroxyl beside a metal–metal bond is often lower."], "nuclei": [{"nucleus": "²H of atom 174", "is": "an H on metal", "neighbours_(and_how_many_O_each_metal_has)": "In at 1.87 Å (5 O), In at 1.94 Å (5 O), In at 2.33 Å (5 O); nearest O at 2.37 and 2.40 Å", "C_Q_MHz": {"r²SCAN": -0.039, "LAK": -0.04, "HSE06": -0.04}, "η": {"r²SCAN": 0.75, "LAK": 0.74, "HSE06": 0.75}}, {"nucleus": "¹⁷O of atom 138", "is": "the most changed O within 4 Å", "neighbours_(and_how_many_O_each_metal_has)": "In at 2.13 Å (5 O), In at 2.16 Å (5 O), In at 2.28 Å (6 O), In at 2.38 Å (5 O)", "from_the_defect_Å": 2.61, "in_the_perfect_film": "In at 2.10 Å (5 O), In at 2.16 Å (5 O), In at 2.29 Å (6 O), In at 2.46 Å (6 O)", "moved_from_there_Å": 0.15, "in_the_perfect_film_in_r²SCAN": {"C_Q_MHz": 4.0, "η": 0.59}, "C_Q_MHz": {"r²SCAN": 3.11, "LAK": 2.94, "HSE06": 3.3}, "η": {"r²SCAN": 0.1, "LAK": 0.06, "HSE06": 0.13}}, {"nucleus": "¹¹⁵In of atom 48", "is": "the nearest metal to an H on metal", "neighbours": "O at 2.04, 2.08, 2.32, 2.38 and 2.52 Å; H at 1.87 Å; nearest metal In at 3.09 Å", "from_the_defect_Å": 1.87, "in_the_perfect_film": "O at 2.05, 2.12, 2.13, 2.29, 2.29 and 2.39 Å; nearest metal In at 2.99 Å", "moved_from_there_Å": 0.15, "in_the_perfect_film_in_r²SCAN": {"C_Q_MHz": -156, "η": 0.11}, "C_Q_MHz": {"r²SCAN": 281, "LAK": 280, "HSE06": 293}, "η": {"r²SCAN": 0.2, "LAK": 0.21, "HSE06": 0.18}}], "other_atoms_within_4_Å": {"columns": "the atom (and its neighbours), its distance from the defect in Å, C_Q in MHz in the perfect film in r²SCAN, the same here in r²SCAN, LAK and HSE06, and η here in r²SCAN", "rows": ["In 9 (5 O and 1 H, was 5 O) 1.94 -206 -189 -189 -201 0.93", "In 17 (5 O and 1 H, was 5 O) 2.33 255 -316 -313 -334 0.45", "O 101 (In4, was In3) 2.37 3.07 -1.77 -1.73 -1.85 0.41", "O 106 (In3Zn) 2.40 2.48 -2.25 -2.12 -2.41 0.88", "O 120 (In3) 2.57 3.83 4.49 4.23 4.74 0.21", "O 77 (In2Zn2, was In3Zn) 2.73 4.19 -2.82 -2.69 -3.02 0.80", "O 147 (In3) 2.95 4.75 4.58 4.13 4.92 0.15", "In 19 (6 O) 3.01 -143 -154 -153 -161 0.42", "O 99 (In3) 3.09 5.63 5.82 5.36 6.14 0.34", "O 94 (In3) 3.41 2.67 3.30 2.99 3.57 0.70", "O 137 (In3) 3.49 5.11 5.23 4.80 5.57 0.33", "Zn 60 (4 O) 3.56 23.7 24.1 24.5 24.4 0.80", "O 113 (In3) 3.68 5.97 6.06 5.62 6.35 0.24", "In 41 (5 O) 3.72 145 143 141 149 0.38"]}, "run_times": ["r²SCAN ground state, with core levels and field gradients, in VASP, 2 runs (174 to 175 atoms): 717 to 996 s each on 16 vCPUs (AMD EPYC, Intel Xeon).", "LAK ground state, with core levels and field gradients, in VASP (175 atoms): 554 s on 16 vCPUs (AMD EPYC).", "HSE06 ground state, with core levels and field gradients, in VASP (175 atoms): 2,858 s on 16 vCPUs (AMD EPYC)."]}